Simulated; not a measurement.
{"formula": "MgInGa4", "space_group": "F-43m", "property": "optical response and colour of a metal", "method": {"name": "r²SCAN", "program": "dft", "known_error": "In our tests on 21 metals, its reflectance near 633 nm missed the measured one by 4 percentage points in the median, but by 19 to 28 in copper, TiN and AuAl₂, and in an earlier test by 38 in VN."}, "notes": ["The spectrum is that of independent particles, without local fields or spin–orbit coupling. The free electrons' damping isn't calculated, but taken as 0.1 eV. The transitions between bands are smeared by 0.1 eV, and their lifetimes, which would smooth peaks and dips, are left out.", "A reflectance is a flat surface's at normal incidence, and the colour is that of its mirror reflection in daylight. They and ε are means over polarisations. The film is free-standing and has that mean ε, and the sunlight is AM1.5G. The sphere is far smaller than the wavelength, and a value for a range is a mean over photon energy.", "The lowest plasmon is taken as the first energy at which ε₁ rises through zero with an ε₂ under 2, or under 5 if that zero is sharp. The strongest peak of energy loss can lie far higher. Over 8 eV ε₁ often grazes zero, so the plasmon can be many eV wide, and another zero could have counted. Its energy hasn't been tested against measurement."], "values": {"unscreened_plasma_energy_of_free_electrons_eV": 9.48, "lowest_plasmon_eV": 12.87, "interband_onset_eV": null, "reflectance_percent": {"450 nm": 91, "550 nm": 91, "633 nm": 90, "650 nm": 91}, "permittivity_at_633_nm": {"ε1": -48, "ε2": 19}, "interband_ε2": {"0.5 eV": 212, "0.75 eV": 158, "1 eV": 81, "1.25 eV": 59, "1.5 eV": 39, "2 eV": 18, "3 eV": 5.5, "5 eV": 0.97}, "plasmonic_quality_−ε1/ε2_at_633_nm": 2.5, "colour_CIELAB": {"L*": 96, "a*": 0, "b*": 0, "C*": 0}, "sunlight_absorbed_by_an_opaque_piece_percent": 9, "daylight_through_a_10_nm_film_percent": 10, "absorption_of_a_small_sphere_in_water_um2_per_um3": {"400 to 700 nm": 2.8, "700 to 1350 nm": 0.74}, "mean_interband_ε2_from_800_to_2500_nm": 105}, "structure": {"cell": {"a": 7.793}, "sites": [["Mg", "4a", 0, 0, 0], ["In", "4c", 0.25, 0.25, 0.25], ["Ga", "16e", 0.6252, 0.6252, 0.6252]], "relaxed_in": "r²SCAN", "starting_structure": "a calculated one from the Alexandria database"}, "ground_state": {"method": "r²SCAN", "program": "dft", "energy_above_hull_meV_per_atom": 144, "magnetic_order": "none"}, "notes_on_the_results": {"notes": ["With the transitions between bands, the lowest plasmon lies at 12.87 eV, where the mean ε₁ rises through zero and ε₂, with the free electrons' part, is 0.06.", "The mean ε₂ of the transitions between bands is already over 1 at 0.3 eV, the lowest energy that is looked at, so no onset is given. A clear window, in which it stays under 1 just above the plasmon, is looked for only where the plasmon lies under 5 eV.", "The absorption of a small sphere of it in water has no strong, clear peak between 0.5 and 5 eV, but rises to 32 μm² per μm³ by 5 eV. The sphere's plasmon needs ε₁ near −3.5 and a small ε₂."]}, "run_times": {"this_property": ["r²SCAN single point with independent-particle optics (6 atoms, 8×8×8 k-mesh, 75 bands, k·p interpolation between the k-points): 34 s on 4 vCPUs (Intel Xeon)."]}}